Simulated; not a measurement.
{"formula": "BaF", "space_group": "Fddd", "property": "lattice thermal conductivity", "of": {"temperature_K": 600}, "method": {"name": "the phonons' Boltzmann equation with three-phonon, four-phonon and isotope scattering but none by electrons, and wave-like tunnelling between branches, on forces from r²SCAN", "program": "The DFT code, phono3py 4.13 and FourPhonon 1.3, with our own scripts for the force constants", "known_error": "In our tests near 300 K, some in PBEsol, crystals that were too anharmonic for this method or had imaginary modes came out at 0.3 to 4 times the measured value."}, "notes": ["In r²SCAN the crystal has no gap, or one of under 0.1 eV. Heat that electrons carry, which is most of a good metal's, is left out, and so is their scattering of phonons. In our test, InAs, InSb and black phosphorus, whose calculated gaps are under 0.1 eV, came within 13% of their measured conductivities. Cu, TiC and θ-TaN came within 15% of the lattice's part in published calculations that have that scattering, but W was 4 times as high. Al was about 2 to 3.5 times as high as published even without it. TiN, HfN, TaC and NbC, which were checked for their high values, were 4 to 9 times as high as published lattice parts.", "The supercells' electrons are smeared by 0.2 eV, which weakens any anomaly that comes from the Fermi surface.", "Wavevectors q are in the reciprocal axes of the conventional cell."], "caution": "Some of these results are doubtful; see the notes after them.", "values": {"conductivity_W_per_m_K": null}, "structure": {"origin_choice": 2, "cell": {"a": 8.568, "b": 9.884, "c": 12.493}, "sites": [["Ba", "16f", 0.125, 0.3437, 0.125], ["F", "16g", 0.125, 0.125, 0.2511]], "relaxed_in": "r²SCAN", "starting_structure": "a calculated one from the Alexandria database"}, "ground_state": {"method": "r²SCAN", "program": "dft", "energy_above_hull_meV_per_atom": 73, "magnetic_order": "none"}, "notes_on_the_results": {"notes": ["The conductivity isn't settled, since in displacements as large as thermal motion's at 600 K the cubic forces are 43.3% of the harmonic ones, and we trust force constants of the lattice at rest only up to 30%. The fitted force constants give no imaginary phonon.", "Its phonons' widths are on average 8.2% of their frequencies, where we trust this perturbation theory only up to 8%. Without four-phonon scattering, whose calculated rates are unsure once they are so high, the mean width would be 4.4%. The solution itself came to 1.26 W/(m K), as a mean over directions. That and the figures below may be far off, and count as no values. In our tests, crystals that were too anharmonic mostly came out at 0.4 to 0.9 times their measured conductivities, but CuI at 4 times. The force constants were fitted to the forces in 140 randomly displaced supercells, without the long-range forces of Born charges, which need a gap.", "By direction, the solution came to 1.59 W/(m K) along a, 1.01 along b and 1.17 along c.", "The heat capacity is 1.24 MJ/(m³ K). In displacements as large as classical thermal motion's, the cubic forces are 43% of the harmonic ones. The strongest bonds set that figure, which says little of a loosely held atom. Over all the modes, most of which carry little heat, the phonons' widths are on average 8.2% of their frequencies, and would be 4.4% without four-phonon scattering. Four-phonon collisions make 14% of the scattering of those that carry the heat.", "Half of the heat is carried by phonons below 29 cm⁻¹, and nine tenths below 71, in a spectrum that reaches 251. Half is carried by free paths of over 19 nm, in modes that hold 1.3% of the heat capacity. Half is carried by phonons that are faster than 1.5 km/s, and half by those that live longer than 11 ps. These medians follow whichever modes still carry the heat, so more scattering can raise them.", "By frequency, in steps of 10 cm⁻¹ from zero, the shares of the heat are 5, 27, 19, 19, 10, 5, 6, 4, 2 and 2%, with 4% above 100. By branch, counted from the lowest at each wavevector, the first 6 carry 29, 27, 24, 2, 3 and 3%, and the other 18 together 12%.", "These are the 8 modes with the largest shares of the heat on this mesh of 1,260 wavevectors, each with its number of equivalent wavevectors, its frequency, speed and lifetime, and their joint share: branch 3 at q = (0, 1/7, 0), ×2, 13 cm⁻¹, 2.7 km/s, 91 ps, 2.6%; branch 3 at q = (1/9, 0, 0), ×2, 15 cm⁻¹, 3.5 km/s, 52 ps, 2.1%; branch 3 at q = (1/9, 1/7, 0), ×4, 20 cm⁻¹, 3.0 km/s, 31 ps, 1.8%; branch 1 at q = (1/9, 1/7, 1/5), ×8, 12 cm⁻¹, 1.4 km/s, 69 ps, 1.8%; branch 3 at q = (0, 0, 1/5), ×2, 16 cm⁻¹, 3.0 km/s, 42 ps, 1.7%; branch 1 at q = (1/9, 0, 1/5), ×4, 11 cm⁻¹, 1.6 km/s, 85 ps, 1.5%; branch 1 at q = (1/9, 0, 0), ×2, 7 cm⁻¹, 1.5 km/s, 190 ps, 1.4%; branch 1 at q = (0, 1/7, 0), ×2, 7 cm⁻¹, 1.5 km/s, 160 ps, 1.4%. The modes nearest Γ also stand for the longer waves that the mesh misses, so their shares, and those of the lowest frequencies, depend on the mesh.", "It would be 17% higher without four-phonon scattering, the same with one isotope of each element, and 1% higher by relaxation times. Tunnelling between modes gives 9% of it, or 0.11 W/(m K), which is left out of the shares of the heat above. Our own correction for the longest sound waves, which phono3py's mesh samples poorly, gives 10% of the conductivity. In grains of 100 nm, whose walls scatter every phonon, it is 0.95 W/(m K), or 75% as much. That includes 0.11 W/(m K) of tunnelling, which was calculated again with the walls' scattering added to the modes' widths. Of the heat in those grains, tunnelling aside, half is carried below 36 cm⁻¹ and nine tenths below 77, and the lowest three branches carry 73%. With tunnelling, the conductivity within such a grain is 1.26 W/(m K) along a, 0.71 along b and 0.89 along c. Tunnelling isn't calculated again for the mean values without four-phonon scattering and with one isotope of each element, but is held at 0.11 W/(m K).", "By the fitted force constants, the lowest optical mode at Γ is 48 cm⁻¹, moving the atoms mostly along c, with 82% of its kinetic energy on Ba and 18% on F; and the lowest mode of the waves that double the cell, at q = (1/2, 1/2, 1/2), is 35 cm⁻¹, with 91% of its kinetic energy on Ba. Under 40 cm⁻¹ the fit can be off by tens of cm⁻¹, and can hide a weak instability. A mode can be low because its atoms are heavy, so these shares needn't show which atom is held most loosely.", "At 600 K its phonons are strongly damped. Heat then also shifts their frequencies, which is left out, and can change the value by a third or more.", "A separate calculation of its harmonic spectrum, by frozen waves, found no imaginary mode at its own wavevectors."]}, "run_times": {"this_property": ["Drawing of randomly displaced supercells: 1 s on 4 vCPUs (Intel Xeon).", "r²SCAN single point, 144 runs: from 8 s (24 atoms, 18 k-points) to 80 s (40 atoms, 60 k-points) on 16 vCPUs, summing to 52 min.", "phono3py and FourPhonon, phonon Boltzmann transport with three-phonon scattering and randomly sampled four-phonon processes, after a fit of force constants to given forces (8 atoms, 1,260 three-phonon q-points): 2.8 min on 16 vCPUs (Intel Xeon).", "Together these used 15 vCPU-hours."]}}